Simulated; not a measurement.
{"molecule": "B(SiH3)3", "what": "The cross section and rate for the ionisation of tris(silyl)borane by electrons, with its polarisability, in the gas", "formula": "H9BSi3", "ligands": {"SiH3": "silyl"}, "about": "Each species is calculated as one molecule in vacuum, in its lowest form found. Molecules are chosen to fill series, and some have never been made.", "series": ["The ions of M(SiH3)3, in the gas", "The ions of BX3, in the gas", "The ions of BH₃₋ₙ(SiH3)ₙ, in the gas", "The ions of B(SiH3)ₙ, in the gas", "The ions of B(SiH3)₃₋ₙClₙ, in the gas"], "method": {"structure": "The lowest form found of the neutral, a singlet, from starts that the learned potential OrbMol-v2 proposed. It was relaxed in ωB97X-D3(BJ), in PySCF.", "cross_section": "The binary-encounter-Bethe (BEB) model of Kim and Rudd (Phys. Rev. A 50, 3954), a formula with no fitted constant, on the binding and kinetic energies of Hartree–Fock orbitals from PySCF 2.15.1. Those are in def2-TZVP. The level with the largest share (97%) of the orbital that ωB97X-D3(BJ)'s ion lacks is moved to ωB97M-V's vertical ionisation energy, as is any that lies above that, and the others keep Hartree–Fock's energies, which are often too deep. The rates depend strongly on those levels, so they're rougher than the peak. It's the total over all the ions that a collision gives, but leaves out excitation followed by autoionisation. Orbitals of like energies are listed together. Atoms beyond Ne have that basis uncontracted, and SBKJC core potentials, after Huo and Kim (Chem. Phys. Lett. 319, 576). Ionisation from those cores is left out.", "on_G₀W₀'s_levels": "The same sum, on ωB97X-D3(BJ)'s orbitals in that basis, with their binding energies from PySCF's G₀W₀ (density-fitted, by analytic continuation), and with no level moved. Each estimates a band of the photoelectron spectrum, without spin–orbit coupling, though beyond about 20 eV a real band often breaks up into satellites. Levels that DFT puts deeper than 40 eV only keep DFT's energies, and are marked so. A level's make-up is Löwdin's, in the free atoms' orbitals.", "dipole_and_polarisability": "ωB97M-V without its VV10 term, in PySCF, with all electrons in x2c-TZVPPall and diffuse functions. The polarisability is the electronic part alone, from the dipole in small static fields."}, "checks_against_measurements": ["On 13 measured peak cross sections of main-group molecules (etchants, CO2 and halides of Si, Ga, Ge and Sn), BEB on Hartree–Fock's levels is off by a mean of 1.54 Å² (20.6%), and it misses the limits that were set beforehand (20% in values, 50% in their differences, and 85% of those with the right sign). Its mean signed error is -9.8%, and its largest is 3.71 Å². Its differences between related molecules are 38% off, and 10 of the 11 that are clearly not zero have the right sign. On those 13, BEB on G₀W₀'s levels is off by 22.7%, and misses the limits too. On 7 more (alcohols, oxides of nitrogen and C2H2), which are too few to judge, the two are off by 12.5% and 20.6%, or 16.1% and 19.5% with a rough value for SiMe4.", "The rates, and the cross sections away from the peak, aren't checked.", "On 240 measured photoelectron bands up to 20 eV, of 50 small closed-shell molecules with no metal (matched in order), G₀W₀ is off by a mean of 0.24 eV (1.6%) and at most 1.0 eV, which passes the limit of 3% that was set beforehand. On 58 measured first bands of closed shells, many with heavy atoms, G₀W₀ is off by a mean of 0.15 eV (1.3%) and at most 0.5 eV, which passes the limit of 3% that was set beforehand. Radicals' aren't checked.", "On 16 measured polarisabilities (of hydrides, halides, three metallocenes and OsO4), ωB97M-V is off by a mean of 0.31 Å³ (3.6%), which passes the limit of 6% that was set beforehand, as do its trends. It had no case like this one, so this counts as unchecked."], "vertical_ionisation_energy_eV": {"ωB97M-V": 9.91, "PBE0-D3(BJ)": 9.68, "r²SCAN-D4": 9.55, "B2GP-PLYP-D3(BJ)": 9.86, "CCSD(T)": 9.99}, "Hartree–Fock_orbitals_[binding_eV,kinetic_eV,electrons]": [[10.7, 18.7, 4, "moved to the ionisation energy"], [13.0, 14.8, 6], [13.5, 13.7, 6], [15.6, 19.2, 2], [19.5, 9.2, 4], [21.4, 12.0, 2], [207.2, 296.7, 2]], "BEB_cross_section_Å²": {"10 eV": 0.0294, "12 eV": 0.761, "15 eV": 2.74, "20 eV": 6.75, "30 eV": 12.0, "50 eV": 15.2, "70 eV": 15.3, "100 eV": 14.1, "200 eV": 10.4, "500 eV": 5.74, "1000 eV": 3.39}, "its_peak": {"eV": 60, "Å²": 15.4}, "BEB_rate_coefficient_for_Maxwellian_electrons_m³_per_s": {"kT = 2 eV": {"value": 4.4e-16, "with_the_methods'_highest_and_lowest_ionisation_energies": [4.3e-16, 5.3e-16]}, "kT = 3 eV": {"value": 3.7e-15, "with_the_methods'_highest_and_lowest_ionisation_energies": [3.6e-15, 4.1e-15]}, "kT = 5 eV": {"value": 2.4e-14, "with_the_methods'_highest_and_lowest_ionisation_energies": [2.4e-14, 2.6e-14]}, "kT = 10 eV": {"value": 1.2e-13, "with_the_methods'_highest_and_lowest_ionisation_energies": [1.2e-13, 1.2e-13]}}, "on_G₀W₀'s_levels": {"G₀W₀_levels_[binding_eV,kinetic_eV,electrons,make-up]": [[10.3, 18.8, 4, "38% B 2p, 35% Si 3p"], [12.5, 14.9, 6, "59% H 1s, 37% Si 3p"], [12.9, 13.7, 6, "51% H 1s, 39% Si 3p"], [14.5, 19.9, 2, "36% Si 3p, 30% H 1s"], [17.8, 9.2, 4, "45% Si 3s, 37% H 1s"], [19.2, 11.9, 2, "44% Si 3s, 25% B 2s"], [187.1, 296.3, 2, "99% B 1s", "DFT's"]], "BEB_cross_section_Å²": {"12 eV": 0.578, "15 eV": 3.03, "20 eV": 7.47, "30 eV": 13.1, "50 eV": 16.3, "70 eV": 16.2, "100 eV": 14.9, "200 eV": 10.9, "500 eV": 6.01, "1000 eV": 3.54}, "its_peak": {"eV": 58, "Å²": 16.4}, "BEB_rate_coefficient_for_Maxwellian_electrons_m³_per_s": {"kT = 2 eV": 4.3e-16, "kT = 3 eV": 3.8e-15, "kT = 5 eV": 2.6e-14, "kT = 10 eV": 1.3e-13}, "agreement": "Its first level, at 10.24 eV, is 3% above ωB97M-V's vertical ionisation energy. Its peak is 7% above that on Hartree–Fock's levels, and its rate at kT = 3 eV is 5% above theirs."}, "in_ωB97M-V": {"dipole_moment_D": 0.11, "mean_polarisability_Å³": 15.7}, "atoms_in_ωB97X-D3(BJ)_Å": "B 0.000 0.000 0.000; Si -1.164 -1.244 -1.041; H -0.411 -2.213 -1.884; H -2.174 -0.557 -1.892; H -1.890 -2.011 0.015; Si -0.693 1.819 0.445; H -0.316 2.651 -0.736; H -0.088 2.431 1.660; H -2.175 1.859 0.582; Si 1.855 -0.575 0.463; H 2.673 -0.146 -0.711; H 1.990 -2.051 0.602; H 2.415 0.069 1.683", "run_times": ["ωB97X-D3(BJ) relaxations of a neutral species, with its vibrations, and its single points in four functionals and with spin–orbit coupling, and its ions at that structure, its Hartree–Fock orbitals and its dipole in small fields, in PySCF (13 atoms): 726 s on 4 vCPUs (AMD EPYC).", "ωB97X-D3(BJ) single points of a neutral and its cation, with the neutral's Hartree–Fock orbitals and G0W0 levels, in PySCF (13 atoms): 58 s on 4 vCPUs (AMD EPYC)."]}